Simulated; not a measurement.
{"formula": "Sc3Ga4", "space_group": "I4/mmm", "property": "Bader charges", "method": {"name": "r²SCAN, with Bader's analysis of the density", "program": "our DFT code", "known_error": "In our tests on over 100 crystals, our DFT code's and VASP's mean charges of an element differed by 0.01 e in the median, and by about 0.3 e at most, in perchlorates, where our DFT code's match a calculation with all the electrons."}, "notes": ["Sites are numbered by element in the order of the structure's list, and are given only where an element's atoms differ by 0.05 e or more.", "A Bader charge is not an oxidation state: in a salt it's usually smaller, and in an alloy it also counts how the atoms share the space.", "Our own script averages the atoms' charges, and gives any maximum of the density on a bond between two like atoms of a non-metal or metalloid to those atoms.", "Electrons between the atoms, as in an electride, count as an atom's unless the density has a maximum there."], "structure": {"cell": {"a": 6.638, "c": 6.059}, "sites": [["Sc", "2a", 0, 0, 0], ["Sc", "4d", 0, 0.5, 0.25], ["Ga", "8h", 0.3034, 0.3034, 0]], "relaxed_in": "r²SCAN", "starting_structure": "a calculated one from the Alexandria database"}, "values": {"mean_charges_e": {"Sc": 1.44, "Ga": -1.08}, "charges_of_unlike_sites_e": {"Sc1": 1.5, "Sc2": 1.41}, "mean_basin_volumes_Å3": {"Sc": 12.3, "Ga": 24.1}}, "ground_state": {"method": "r²SCAN", "program": "our DFT code", "energy_above_hull_meV_per_atom": 56, "magnetic_order": "none"}, "notes_on_the_results": {"notes": ["The remaining notes are on the crystal's structure and ground state.", "Another structure of this formula, one from Alexandria in space group Immm, lies 27 meV per atom below the crystal."]}, "run_times": {"this_property": ["Our DFT code, r²SCAN single point with Bader charges (7 atoms, 9×9×9 k-mesh): 30 s on 4 vCPUs (Intel Xeon)."]}}